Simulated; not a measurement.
{"formula": "K2Pd3Tl", "space_group": "R-3m", "property": "orbital make-up of the electronic states", "method": {"name": "r²SCAN, with Löwdin's projections of the states", "program": "our DFT code", "known_error": "In our tests on 61 crystals, our DFT code and VASP agreed within 0.05 eV on a centre and 1 point on a share nine times in ten, but another choice of orbitals often changes a share by 10 to 60% of itself, and typically moves a centre by 0.1 eV, or by 0.3 for an early metal's d and 0.7 for a metal's p."}, "notes": ["Our DFT code projects the states on free atoms' orbitals, made orthogonal by Löwdin's method, and our own script averages over energy, so counts and shares are approximate.", "A shell's centre is the mean energy of the middle 80% of its filled states, over all its element's atoms, and its marks are the means around their 10% and 90% points. Its count includes its share of the bonds, so a formally empty shell has one too.", "Energies are from the Fermi level, and states are counted down to −12 eV, or −17 for K 3p, Tl 6s and Tl 6p. A shell may have gaps between its marks, so its centre is a mean and needn't be a level. Weight in a distant band can pull a mark far out, and the centre too.", "Densities of states are of both spins, and are converged to about 5%, except beside narrow peaks and in dips. Those at the Fermi level are averaged over about 0.1 eV, so beside a steep edge they take in its tail.", "The empty d shell of K isn't projected on, though those of Ca, Sr and Ba are. So the other atoms' figures take in part of that weight, and can read up to about a fifth higher than they would beside one of those three.", "The rest of the states lies in shells that aren't named, such as most elements' outer s, or in no orbital, as between the atoms. Most metals' empty p shells aren't projected on, so their neighbours' counts and shares take in part of that weight.", "These states are calculated without spin–orbit coupling, which would split Tl 6p."], "values": {"filled_shells": {"K 3p": {"electrons_per_atom": 6.0, "centre_eV": -14.68, "lower_mark_eV": -14.9, "upper_mark_eV": -14.4}, "Pd 4d": {"electrons_per_atom": 9.5, "centre_eV": -2.21, "lower_mark_eV": -3.3, "upper_mark_eV": -1.3}, "Tl 6s": {"electrons_per_atom": 1.5, "centre_eV": -7.15, "lower_mark_eV": -7.8, "upper_mark_eV": -3.0}, "Tl 6p": {"electrons_per_atom": 2.0, "centre_eV": -2.37, "lower_mark_eV": -4.6, "upper_mark_eV": -0.4}}, "states_at_the_fermi_level_per_eV_per_atom": 0.27, "mean_states_per_eV_per_atom_in_ranges_from_the_fermi_level": {"−1.5 to 0 eV": 0.74, "−0.3 to 0 eV": 0.31, "0 to 0.3 eV": 0.27, "0 to 1.5 eV": 0.33}, "shares_at_the_fermi_level_percent": {"Tl 6p": 36, "Pd 4d": 27, "Tl 6s": 4, "the rest": 33}, "states_at_the_fermi_level_per_eV_per_atom_of_its_element": {"Pd 4d": 0.15, "Tl 6s": 0.06, "Tl 6p": 0.58}}, "structure": {"cell": {"a": 5.836, "c": 13.453}, "sites": [["K", "6c", 0, 0, 0.3796], ["Pd", "9d", 0.5, 0, 0.5], ["Tl", "3a", 0, 0, 0]], "relaxed_in": "r²SCAN", "starting_structure": "a calculated one from the Alexandria database"}, "ground_state": {"method": "r²SCAN", "program": "our DFT code", "energy_above_hull_meV_per_atom": 0, "magnetic_order": "none"}, "notes_on_the_results": {"notes": ["Within 1.5 eV of the Fermi level the density of states, per eV and atom and averaged over about 0.1 eV, is highest (2.82) at −1.45 eV. Within 1.5 eV of the Fermi level it is lowest (0.27) at +0.05 eV."]}, "run_times": {"this_property": ["Our DFT code, r²SCAN single point with density of states (6 atoms, 8×8×8 k-mesh, 14×14×14 k-mesh for the density of states): 9 s on 16 vCPUs (Intel Xeon)."]}}